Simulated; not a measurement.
{"formula": "Eu2H3Br", "space_group": "P-3m1", "property": "lattice thermal conductivity", "of": {"temperature_K": 600}, "method": {"name": "the phonons' Boltzmann equation with three-phonon, four-phonon and isotope scattering but none by spins, and wave-like tunnelling between branches, on forces from r²SCAN", "program": "The DFT code, phono3py 4.13 and FourPhonon 1.3, with our own scripts for the force constants", "known_error": "In our tests near 300 K, some in PBEsol, crystals that were too anharmonic for this method or had imaginary modes came out at 0.3 to 4 times the measured value."}, "notes": ["The crystal is taken as perfectly ordered, and any mixing of its elements on one kind of site, as in a solid solution, would usually lower the conductivity, and greatly if their masses differ widely.", "The forces are those of the ferromagnetic state that was calculated, at 0 K. Heat that the spins carry is left out, and so is their scattering of phonons. That scattering would lower the lattice's part, above all where the spins are disordered. In our test at 300 K, MnF₂, MnO and MnTe, and NiO and Fe₂O₃ with a U, came out at 0.7 to 1.4 times their measured conductivities, but Cr₂O₃ at 3.4 times.", "Wavevectors q are in the reciprocal axes of the conventional cell.", "The remaining notes are on the crystal's structure and ground state.", "r²SCAN can make the volume of a compound of divalent Eu 5% too small.", "r²SCAN puts europium's filled 4f states too high, so the real gap may be much wider than r²SCAN's.", "r²SCAN can choose the wrong magnetic order, or give one to a crystal that really has none."], "caution": "Some of these results are doubtful; see the notes after them.", "structure": {"cell": {"a": 4.06, "c": 7.079}, "sites": [["Eu", "2d", "1/3", "2/3", 0.1902], ["H", "1a", 0, 0, 0], ["H", "2d", "1/3", "2/3", 0.8522], ["Br", "1b", 0, 0, 0.5]], "relaxed_in": "r²SCAN", "starting_structure": "a calculated one from the Materials Project"}, "values": {"conductivity_W_per_m_K": null}, "ground_state": {"method": "r²SCAN", "program": "dft", "energy_above_hull_meV_per_atom": 0, "magnetic_order": "ferromagnetic", "kind_of_order_is_decided_in_this_method": false}, "notes_on_the_results": {"notes": ["The conductivity isn't settled, since at 600 K the calculated widths of its phonons are on average 13.1% of their frequencies, and we trust this perturbation theory only up to 8%. Without four-phonon scattering, whose calculated rates are unsure once they are so high, the mean width would be 7.1%. The fitted force constants give no imaginary phonon.", "The solution itself came to 1.24 W/(m K), as a mean over directions. That and the figures below may be far off, and count as no values. In our tests, crystals that were too anharmonic mostly came out at 0.4 to 0.9 times their measured conductivities, but CuI at 4 times. The force constants were fitted to the forces in 124 randomly displaced supercells, with Born charges found by perturbation theory with PBEsol+U, on the crystal as relaxed in that, with a U of 8.8 eV on Eu.", "By direction, the solution came to 1.32 W/(m K) in the plane of a and b, and 1.09 along c.", "The heat capacity is 2.11 MJ/(m³ K). In displacements as large as classical thermal motion's, the cubic forces are 28% of the harmonic ones. The strongest bonds set that figure, which says little of a loosely held atom. Over all the modes, most of which carry little heat, the phonons' widths are on average 13.1% of their frequencies, and would be 7.1% without four-phonon scattering. Four-phonon collisions make 33% of the scattering of those that carry the heat.", "Half of the heat is carried by phonons below 57 cm⁻¹, and nine tenths below 103, in a spectrum that reaches 1084 and whose widest gap runs from 148 to 490. Half is carried by free paths of over 4.5 nm, in modes that hold 3.7% of the heat capacity. Half is carried by phonons that are faster than 1.7 km/s, and half by those that live longer than 2.7 ps. These medians follow whichever modes still carry the heat, so more scattering can raise them.", "By frequency, in steps of 20 cm⁻¹ from zero, the shares of the heat are 9, 20, 26, 22, 13, 5 and 2%, with 5% above 140. By branch, counted from the lowest at each wavevector, the first 6 carry 19, 24, 24, 11, 8 and 3%, and the other 12 together 12%.", "These are the 8 modes with the largest shares of the heat on this mesh of 2,025 wavevectors, each with its number of equivalent wavevectors, its frequency, speed and lifetime, and their joint share: branch 3 at q = (0, 0, 1/9), ×2, 18 cm⁻¹, 3.4 km/s, 21 ps, 1.7%; branch 3 at q = (1/15, 0, 0), ×6, 23 cm⁻¹, 3.7 km/s, 4.3 ps, 1.4%; branch 2 at q = (1/15, 0, 1/9), ×6, 17 cm⁻¹, 2.1 km/s, 16 ps, 1.4%; branch 3 at q = (1/15, 1/15, 1/9), ×12, 43 cm⁻¹, 3.3 km/s, 3.7 ps, 1.3%; branch 3 at q = (0, 1/15, 1/9), ×6, 26 cm⁻¹, 3.1 km/s, 6.9 ps, 1.3%; branch 1 at q = (1/15, 0, 0), ×6, 13 cm⁻¹, 2.1 km/s, 12 ps, 1.2%; branch 1 at q = (0, 1/15, 1/9), ×6, 18 cm⁻¹, 2.3 km/s, 12 ps, 1.2%; branch 2 at q = (1/15, 0, 0), ×6, 13 cm⁻¹, 2.2 km/s, 9.7 ps, 1.2%. The modes nearest Γ also stand for the longer waves that the mesh misses, so their shares, and those of the lowest frequencies, depend on the mesh. The four-phonon rates are sampled at random, so the lifetime and share of a mode that is scattered mostly that way can be far off.", "It would be 85% higher without four-phonon scattering, the same with one isotope of each element, and 1% lower by relaxation times, which treat every collision as resisting the flow. The rise without four-phonon scattering is more than those collisions' share suggests, partly since it rests on modes with little other scattering, which are sampled coarsely. Tunnelling between modes gives 22% of it, or 0.27 W/(m K), which is left out of the shares of the heat above. Our own correction for the longest sound waves, which phono3py's mesh samples poorly, gives 4% of the conductivity. In grains of 100 nm, whose walls scatter every phonon, it is 1.17 W/(m K), or 94% as much. That includes 0.27 W/(m K) of tunnelling, which was calculated again with the walls' scattering added to the modes' widths. Of the heat in those grains, tunnelling aside, half is carried below 59 cm⁻¹ and nine tenths below 104, and the lowest three branches carry 64%. With tunnelling, the conductivity within such a grain is 1.26 W/(m K) along a, 1.26 along b and 0.99 along c. Tunnelling isn't calculated again for the mean values without four-phonon scattering and with one isotope of each element, but is held at 0.27 W/(m K).", "By the fitted force constants, the lowest optical mode at Γ is 75 cm⁻¹, moving the atoms mostly perpendicular to c, with 100% of its kinetic energy on Eu; and the lowest mode of the waves that double the cell, at A, is 41 cm⁻¹, moving the atoms mostly perpendicular to c, with 99% of its kinetic energy on Eu. A mode can be low because its atoms are heavy, so these shares needn't show which atom is held most loosely.", "At 600 K its phonons are strongly damped. Heat then also shifts their frequencies, which is left out, and can change the value by a third or more. Hydrogen's zero-point motion is large, and its effect on the force constants is left out. In our test, r²SCAN gave LiH 1.5 times its measured conductivity, and NaH 3 times a pressed pellet's.", "A separate calculation of its harmonic spectrum, by frozen waves, found no imaginary mode at its own wavevectors.", "The remaining notes are on the crystal's structure and ground state.", "The magnetic order is undecided, since the lowest states are too close to rank with confidence.", "The gap depends on the order: in r²SCAN and on the same k-points, another state, with opposed spins and no net moment, has a gap that is 0.27 eV wider."]}, "run_times": {"this_property": ["Drawing of randomly displaced supercells: 1 s on 4 vCPUs (AMD EPYC).", "r²SCAN single point, 128 runs (spin-polarised): from 9 s (18 atoms, 48 k-points) to 59 s (30 atoms, 90 k-points) on 16 vCPUs (AMD EPYC), summing to 49 min.", "PBEsol+U single point, 3 runs (6 atoms, spin-polarised): from 5 s (144 k-points) to 9 s (576 k-points) on 4 vCPUs (AMD EPYC), summing to 22 s.", "PBEsol+U relaxation (6 atoms, 196 k-points, spin-polarised, 5 steps): 13 s on 4 vCPUs (AMD EPYC).", "PBEsol+U single point with band energies, 3 runs (6 atoms, 450 k-points, spin-polarised): from 6 s (bands at 15 k-points) to 21 s (bands at 175 k-points) on 4 vCPUs (AMD EPYC), summing to 34 s.", "PBEsol+U DFPT permittivity and Born charges with their ground state (6 atoms, 288 k-points, 1,944-point k-mesh for the density and further k-points of its own for the field's response, spin-polarised): 88 s on 16 vCPUs (AMD EPYC).", "phono3py and FourPhonon, phonon Boltzmann transport with three-phonon scattering and randomly sampled four-phonon processes, after a fit of force constants to given forces (6 atoms, 2,025 three-phonon q-points): 2.0 min on 16 vCPUs (AMD EPYC).", "Together these used 14 vCPU-hours."]}}